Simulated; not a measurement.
{"material": "amorphous Sr₀.₆Hf₀.₄O₁.₄ on GaN", "family": "amorphous insulators on GaN and silicon carbide", "design": {"channel": "GaN", "host": "Sr", "guest": "Hf", "share": 0.4, "nitrogen": 0}, "what": "one periodic stack of amorphous Sr₀.₆Hf₀.₄O₁.₄ and GaN(0001), with two interfaces", "formula": "Ga120Hf18Sr27H18N120O72", "method": "Quenched from the melt with the learned potential PET-MAD, and partly relaxed in r²SCAN with the channel's inner planes held. The barriers use this stack's line-up, HSE06 edges for the channel, and dielectric-dependent PBE0 edges for the vibrating glass. The channel is two mirrored halves, whose backs are capped with hydrogen and face each other across a gap.", "check_against_measurements": {"summary": "Barriers for holes were compared with 18 photoemission values from three groups, mostly of simple oxides on GaN. A change of insulator within one group's values was 0.63 eV off, against 1.03 eV for predicting no change, but among the metal oxides alone it was hardly better than predicting no change. Barriers for electrons failed the same check (1.6 eV off, no better than no change), and oxynitrides, the interface's own dipole and the other properties are unchecked.", "properties": {"barrier for holes": {"bar": "missed, with an error in a change of 0.63 eV, where 0.5 was allowed and predicting no change gives 1.03", "least_change_taken_as_resolved": "0.65 eV"}}, "failed": {"barrier for electrons": "an error in a change of 1.63 eV, against a bar of 0.50 and 1.60 for predicting no change"}}, "known_limit": "Against 12 measured cases on GaN and SiC, ten of this method's conduction edges were within about 0.8 eV, as often high as low. MgO's was about 3 eV too low, and that of an oxide of Al and Ti 1.5 eV too high. So a change in the barrier for electrons between insulators was no better than predicting none.", "caveats": ["By our own rule, a cell is partly crystallised if its cations' strongest Bragg peak is over half a perfect crystal's. Glassy ones have 0.15 to 0.4 of it, and some lie between.", "The hybrid's gaps of these glasses can miss those of real films by about 2 eV either way. Silica's is 9.9 eV against a measured 8.9 (Afanas'ev and Stesmans, 2000), and MgO's barriers on GaN are 2.3 eV for holes and 0.1 for electrons, against a measured 1.2 and 2.8 (Supardan and colleagues, 2019)."], "quench_ps": 13.8, "partly_crystallised": false, "strongest_bragg_peak_of_the_cations": 0.288, "barriers_ev": {"electrons": 1.757, "holes": 0.66}, "r2scan_gap_at_one_k_point_ev": 1.563, "largest_force_left_ev_angstrom": 0.613, "structure_from_learned_potential": {"lattice_angstrom": [[9.567, 5.524, 0.0], [-9.567, 5.524, 0.0], [0.0, 0.0, 48.86]], "sites_fractional": [["Ga", 0.0025, 0.5015, 0.5615], ["Ga", 0.1651, 0.8326, 0.574], ["Ga", 0.9999, 0.0028, 0.5661], ["Ga", 0.1673, 0.3362, 0.575], ["Ga", 0.3357, 0.6661, 0.574], ["Ga", 0.337, 0.1668, 0.5733], ["Ga", 0.4982, 0.501, 0.5771], ["Ga", 0.6681, 0.8362, 0.5755], ["Ga", 0.4889, 0.9916, 0.5767], ["Ga", 0.6604, 0.3322, 0.5772], ["Ga", 0.8303, 0.6662, 0.5778], ["Ga", 0.8264, 0.1725, 0.5759], ["N", 0.171, 0.6695, 0.5594], ["N", 0.3287, 0.9972, 0.5605], ["N", 0.1682, 0.169, 0.5605], ["N", 0.3329, 0.4991, 0.561], ["N", 0.5018, 0.8342, 0.5611], ["N", 0.5011, 0.3388, 0.5613], ["N", 0.6668, 0.6673, 0.5625], ["N", 0.8329, 0.006, 0.5618], ["N", 0.6559, 0.1631, 0.5622], ["N", 0.8325, 0.5004, 0.5613], ["N", 0.9963, 0.8324, 0.5613], ["N", 0.9995, 0.3312, 0.5601], ["Ga", 0.1714, 0.6706, 0.5194], ["Ga", 0.3341, 0.0003, 0.5212], ["Ga", 0.1695, 0.1689, 0.5202], ["Ga", 0.3345, 0.5002, 0.5215], ["Ga", 0.5008, 0.8345, 0.5216], ["Ga", 0.5009, 0.3353, 0.5217], ["Ga", 0.6658, 0.6662, 0.5224], ["Ga", 0.8302, 0.0002, 0.5208], ["Ga", 0.6638, 0.1661, 0.5223], ["Ga", 0.828, 0.4995, 0.5207], ["Ga", 0.9992, 0.8306, 0.5207], ["Ga", 1.0, 0.3289, 0.5199], ["N", 0.0, 0.5, 0.508], ["N", 0.1667, 0.8333, 0.508], ["N", 0.0, 0.0, 0.508], ["N", 0.1667, 0.3333, 0.508], ["N", 0.3333, 0.6667, 0.508], ["N", 0.3333, 0.1667, 0.508], ["N", 0.5, 0.5, 0.508], ["N", 0.6667, 0.8333, 0.508], ["N", 0.5, 0.0, 0.508], ["N", 0.6667, 0.3333, 0.508], ["N", 0.8333, 0.6667, 0.508], ["N", 0.8333, 0.1667, 0.508], ["Ga", 0.0, 0.5, 0.4679], ["Ga", 0.1667, 0.8333, 0.4679], ["Ga", 0.0, 0.0, 0.4679], ["Ga", 0.1667, 0.3333, 0.4679], ["Ga", 0.3333, 0.6667, 0.4679], ["Ga", 0.3333, 0.1667, 0.4679], ["Ga", 0.5, 0.5, 0.4679], ["Ga", 0.6667, 0.8333, 0.4679], ["Ga", 0.5, 0.0, 0.4679], ["Ga", 0.6667, 0.3333, 0.4679], ["Ga", 0.8333, 0.6667, 0.4679], ["Ga", 0.8333, 0.1667, 0.4679], ["N", 0.1667, 0.6667, 0.4548], ["N", 0.3333, 1.0, 0.4548], ["N", 0.1667, 0.1667, 0.4548], ["N", 0.3333, 0.5, 0.4548], ["N", 0.5, 0.8333, 0.4548], ["N", 0.5, 0.3333, 0.4548], ["N", 0.6667, 0.6667, 0.4548], ["N", 0.8333, 1.0, 0.4548], ["N", 0.6667, 0.1667, 0.4548], ["N", 0.8333, 0.5, 0.4548], ["N", 0.0, 0.8333, 0.4548], ["N", 1.0, 0.3333, 0.4548], ["Ga", 0.1667, 0.6667, 0.4148], ["Ga", 0.3333, 1.0, 0.4148], ["Ga", 0.1667, 0.1667, 0.4148], ["Ga", 0.3333, 0.5, 0.4148], ["Ga", 0.5, 0.8333, 0.4148], ["Ga", 0.5, 0.3333, 0.4148], ["Ga", 0.6667, 0.6667, 0.4148], ["Ga", 0.8333, 1.0, 0.4148], ["Ga", 0.6667, 0.1667, 0.4148], ["Ga", 0.8333, 0.5, 0.4148], ["Ga", 0.0, 0.8333, 0.4148], ["Ga", 1.0, 0.3333, 0.4148], ["N", 0.0, 0.5, 0.4017], ["N", 0.1667, 0.8333, 0.4017], ["N", 0.0, 0.0, 0.4017], ["N", 0.1667, 0.3333, 0.4017], ["N", 0.3333, 0.6667, 0.4017], ["N", 0.3333, 0.1667, 0.4017], ["N", 0.5, 0.5, 0.4017], ["N", 0.6667, 0.8333, 0.4017], ["N", 0.5, 0.0, 0.4017], ["N", 0.6667, 0.3333, 0.4017], ["N", 0.8333, 0.6667, 0.4017], ["N", 0.8333, 0.1667, 0.4017], ["Ga", 0.0, 0.5, 0.3616], ["Ga", 0.1667, 0.8333, 0.3616], ["Ga", 0.0, 0.0, 0.3616], ["Ga", 0.1667, 0.3333, 0.3616], ["Ga", 0.3333, 0.6667, 0.3616], ["Ga", 0.3333, 0.1667, 0.3616], ["Ga", 0.5, 0.5, 0.3616], ["Ga", 0.6667, 0.8333, 0.3616], ["Ga", 0.5, 0.0, 0.3616], ["Ga", 0.6667, 0.3333, 0.3616], ["Ga", 0.8333, 0.6667, 0.3616], ["Ga", 0.8333, 0.1667, 0.3616], ["N", 0.1667, 0.6667, 0.3485], ["N", 0.3333, 1.0, 0.3485], ["N", 0.1667, 0.1667, 0.3485], ["N", 0.3333, 0.5, 0.3485], ["N", 0.5, 0.8333, 0.3485], ["N", 0.5, 0.3333, 0.3485], ["N", 0.6667, 0.6667, 0.3485], ["N", 0.8333, 1.0, 0.3485], ["N", 0.6667, 0.1667, 0.3485], ["N", 0.8333, 0.5, 0.3485], ["N", 0.0, 0.8333, 0.3485], ["N", 1.0, 0.3333, 0.3485], ["H", 0.3333, 1.0, 0.3276], ["H", 0.1667, 0.1667, 0.3276], ["H", 0.3333, 0.5, 0.3276], ["H", 0.5, 0.8333, 0.3276], ["H", 0.6667, 0.6667, 0.3276], ["H", 0.6667, 0.1667, 0.3276], ["H", 0.8333, 0.5, 0.3276], ["H", 0.0, 0.8333, 0.3276], ["H", 1.0, 0.3333, 0.3276], ["Ga", 0.9977, 0.4974, 0.0005], ["Ga", 0.166, 0.8322, 0.0089], ["Ga", 0.004, 0.0008, 0.9981], ["Ga", 0.1647, 0.3322, 0.999], ["Ga", 0.3356, 0.6706, 0.9965], ["Ga", 0.3336, 0.164, 0.9969], ["Ga", 0.5018, 0.4981, 0.0077], ["Ga", 0.6603, 0.8285, 0.9971], ["Ga", 0.501, 0.9975, 0.0018], ["Ga", 0.6718, 0.3401, 0.0004], ["Ga", 0.8449, 0.6682, 0.9997], ["Ga", 0.8304, 0.1605, 0.002], ["N", 0.1679, 0.6639, 0.0128], ["N", 0.3339, 0.0007, 0.0139], ["N", 0.1701, 0.1688, 0.0122], ["N", 0.334, 0.5022, 0.0117], ["N", 0.4989, 0.8289, 0.0136], ["N", 0.4984, 0.3291, 0.0135], ["N", 0.6725, 0.6663, 0.0117], ["N", 0.831, 0.9914, 0.0123], ["N", 0.6661, 0.1689, 0.0134], ["N", 0.8367, 0.5017, 0.0148], ["N", 0.0017, 0.8372, 0.0149], ["N", 0.9998, 0.3314, 0.0137], ["Ga", 0.167, 0.6639, 0.0537], ["Ga", 0.3355, 0.0027, 0.054], ["Ga", 0.1671, 0.1667, 0.0521], ["Ga", 0.3311, 0.5002, 0.0532], ["Ga", 0.5002, 0.8321, 0.0529], ["Ga", 0.4996, 0.3304, 0.0538], ["Ga", 0.6699, 0.6695, 0.0532], ["Ga", 0.8331, 0.9981, 0.0524], ["Ga", 0.6672, 0.1674, 0.0533], ["Ga", 0.8338, 0.5003, 0.0537], ["Ga", 0.9983, 0.8344, 0.0544], ["Ga", 1.0, 0.3328, 0.0532], ["N", 0.0, 0.5, 0.0663], ["N", 0.1667, 0.8333, 0.0663], ["N", 0.0, 0.0, 0.0663], ["N", 0.1667, 0.3333, 0.0663], ["N", 0.3333, 0.6667, 0.0663], ["N", 0.3333, 0.1667, 0.0663], ["N", 0.5, 0.5, 0.0663], ["N", 0.6667, 0.8333, 0.0663], ["N", 0.5, 0.0, 0.0663], ["N", 0.6667, 0.3333, 0.0663], ["N", 0.8333, 0.6667, 0.0663], ["N", 0.8333, 0.1667, 0.0663], ["Ga", 0.0, 0.5, 0.1063], ["Ga", 0.1667, 0.8333, 0.1063], ["Ga", 0.0, 0.0, 0.1063], ["Ga", 0.1667, 0.3333, 0.1063], ["Ga", 0.3333, 0.6667, 0.1063], ["Ga", 0.3333, 0.1667, 0.1063], ["Ga", 0.5, 0.5, 0.1063], ["Ga", 0.6667, 0.8333, 0.1063], ["Ga", 0.5, 0.0, 0.1063], ["Ga", 0.6667, 0.3333, 0.1063], ["Ga", 0.8333, 0.6667, 0.1063], ["Ga", 0.8333, 0.1667, 0.1063], ["N", 0.1667, 0.6667, 0.1194], ["N", 0.3333, 1.0, 0.1194], ["N", 0.1667, 0.1667, 0.1194], ["N", 0.3333, 0.5, 0.1194], ["N", 0.5, 0.8333, 0.1194], ["N", 0.5, 0.3333, 0.1194], ["N", 0.6667, 0.6667, 0.1194], ["N", 0.8333, 1.0, 0.1194], ["N", 0.6667, 0.1667, 0.1194], ["N", 0.8333, 0.5, 0.1194], ["N", 0.0, 0.8333, 0.1194], ["N", 1.0, 0.3333, 0.1194], ["Ga", 0.1667, 0.6667, 0.1595], ["Ga", 0.3333, 1.0, 0.1595], ["Ga", 0.1667, 0.1667, 0.1595], ["Ga", 0.3333, 0.5, 0.1595], ["Ga", 0.5, 0.8333, 0.1595], ["Ga", 0.5, 0.3333, 0.1595], ["Ga", 0.6667, 0.6667, 0.1595], ["Ga", 0.8333, 1.0, 0.1595], ["Ga", 0.6667, 0.1667, 0.1595], ["Ga", 0.8333, 0.5, 0.1595], ["Ga", 0.0, 0.8333, 0.1595], ["Ga", 1.0, 0.3333, 0.1595], ["N", 0.0, 0.5, 0.1726], ["N", 0.1667, 0.8333, 0.1726], ["N", 0.0, 0.0, 0.1726], ["N", 0.1667, 0.3333, 0.1726], ["N", 0.3333, 0.6667, 0.1726], ["N", 0.3333, 0.1667, 0.1726], ["N", 0.5, 0.5, 0.1726], ["N", 0.6667, 0.8333, 0.1726], ["N", 0.5, 0.0, 0.1726], ["N", 0.6667, 0.3333, 0.1726], ["N", 0.8333, 0.6667, 0.1726], ["N", 0.8333, 0.1667, 0.1726], ["Ga", 0.0, 0.5, 0.2126], ["Ga", 0.1667, 0.8333, 0.2126], ["Ga", 0.0, 0.0, 0.2126], ["Ga", 0.1667, 0.3333, 0.2126], ["Ga", 0.3333, 0.6667, 0.2126], ["Ga", 0.3333, 0.1667, 0.2126], ["Ga", 0.5, 0.5, 0.2126], ["Ga", 0.6667, 0.8333, 0.2126], ["Ga", 0.5, 0.0, 0.2126], ["Ga", 0.6667, 0.3333, 0.2126], ["Ga", 0.8333, 0.6667, 0.2126], ["Ga", 0.8333, 0.1667, 0.2126], ["N", 0.1667, 0.6667, 0.2257], ["N", 0.3333, 1.0, 0.2257], ["N", 0.1667, 0.1667, 0.2257], ["N", 0.3333, 0.5, 0.2257], ["N", 0.5, 0.8333, 0.2257], ["N", 0.5, 0.3333, 0.2257], ["N", 0.6667, 0.6667, 0.2257], ["N", 0.8333, 1.0, 0.2257], ["N", 0.6667, 0.1667, 0.2257], ["N", 0.8333, 0.5, 0.2257], ["N", 0.0, 0.8333, 0.2257], ["N", 1.0, 0.3333, 0.2257], ["H", 0.3333, 1.0, 0.2466], ["H", 0.1667, 0.1667, 0.2466], ["H", 0.3333, 0.5, 0.2466], ["H", 0.5, 0.8333, 0.2466], ["H", 0.6667, 0.6667, 0.2466], ["H", 0.6667, 0.1667, 0.2466], ["H", 0.8333, 0.5, 0.2466], ["H", 0.0, 0.8333, 0.2466], ["H", 1.0, 0.3333, 0.2466], ["O", 0.8463, 0.6627, 0.6143], ["O", 0.7375, 0.5328, 0.7883], ["Hf", 0.5178, 0.7026, 0.6337], ["O", 0.6142, 0.005, 0.8608], ["Sr", 0.1351, 0.8531, 0.9389], ["O", 0.5928, 0.6612, 0.6669], ["O", 0.0944, 0.4978, 0.7947], ["Hf", 0.7499, 0.9728, 0.7591], ["O", 0.6748, 0.3593, 0.6137], ["O", 0.2098, 0.1639, 0.8517], ["Sr", 0.4057, 0.4493, 0.8602], ["O", 0.0944, 0.9763, 0.8994], ["O", 0.8199, 0.9596, 0.8785], ["O", 0.1469, 0.1174, 0.6501], ["Sr", 0.029, 0.5233, 0.749], ["O", 0.7683, 0.4129, 0.7434], ["O", 0.784, 0.7989, 0.76], ["Sr", 0.5513, 0.9973, 0.8124], ["O", 0.8301, 0.1476, 0.9646], ["Hf", 0.6624, 0.2936, 0.7753], ["Hf", 0.0651, 0.472, 0.6819], ["O", 0.501, 0.2987, 0.8423], ["O", 0.6385, 0.6723, 0.8561], ["Sr", 0.4995, 0.5488, 0.934], ["Sr", 0.7456, 0.2063, 0.7095], ["O", 0.6544, 0.0067, 0.9187], ["Hf", 0.7686, 0.144, 0.8894], ["O", 0.6237, 0.7955, 0.9602], ["O", 0.8994, 0.7151, 0.6802], ["Sr", 0.4061, 0.4834, 0.6969], ["O", 0.9181, 0.6874, 0.9655], ["O", 0.8408, 0.341, 0.9179], ["O", 0.3948, 0.5319, 0.8036], ["O", 0.8367, 0.5136, 0.8533], ["Sr", 0.7746, 0.8441, 0.6968], ["O", 0.9825, 0.4774, 0.9632], ["O", 0.1519, 0.3421, 0.9614], ["Hf", 0.0465, 0.1872, 0.7103], ["O", 0.5692, 0.529, 0.7354], ["O", 0.9685, 0.7104, 0.7416], ["Sr", 0.0199, 0.8659, 0.6405], ["O", 0.2115, 0.8693, 0.6684], ["O", 0.1654, 0.3237, 0.6118], ["O", 0.4854, 0.7241, 0.9025], ["Sr", 0.1902, 0.1912, 0.9328], ["O", 0.242, 0.931, 0.7266], ["Hf", 0.8458, 0.5281, 0.9382], ["O", 0.531, 0.1094, 0.6871], ["O", 0.1521, 0.661, 0.8431], ["Sr", 0.9294, 0.4824, 0.6214], ["O", 0.4361, 0.3427, 0.6648], ["Sr", 0.9833, 0.2546, 0.8138], ["Sr", 0.9751, 0.6575, 0.8164], ["Hf", 0.0751, 0.7936, 0.704], ["O", 0.0242, 0.9928, 0.9616], ["O", 0.8624, 0.27, 0.8566], ["O", 0.3506, 0.159, 0.9604], ["Sr", 0.0318, 0.4866, 0.8785], ["O", 0.1571, 0.3561, 0.6767], ["O", 0.0058, 0.3492, 0.7188], ["Hf", 0.0244, 0.0135, 0.866], ["O", 0.717, 0.5823, 0.9211], ["O", 0.9996, 0.6438, 0.9109], ["O", 0.7186, 0.9413, 0.7994], ["Sr", 0.6433, 0.695, 0.8063], ["O", 0.7292, 0.267, 0.8114], ["O", 0.6787, 0.845, 0.6131], ["O", 0.136, 0.5947, 0.649], ["O", 0.493, 0.9829, 0.9653], ["Hf", 0.255, 0.5766, 0.8216], ["O", 0.4454, 0.957, 0.613], ["Hf", 0.5997, 0.8181, 0.8695], ["O", 0.3573, 0.915, 0.9147], ["Sr", 0.6823, 0.5169, 0.6506], ["O", 0.871, 0.0918, 0.6871], ["O", 0.981, 0.8559, 0.8436], ["O", 0.4396, 0.7497, 0.8407], ["Sr", 0.3789, 0.1548, 0.8846], ["O", 0.4651, 0.2301, 0.7836], ["Hf", 0.966, 0.3059, 0.9443], ["O", 0.8743, 0.3692, 0.6666], ["Hf", 0.3025, 0.2849, 0.6335], ["O", 0.1353, 0.6416, 0.707], ["Hf", 0.2844, 0.7918, 0.6372], ["O", 0.3338, 0.6816, 0.9593], ["O", 0.4822, 0.5117, 0.6151], ["Hf", 0.3286, 0.1618, 0.8175], ["O", 0.3549, 0.1788, 0.6099], ["Sr", 0.6071, 0.1502, 0.6399], ["O", 0.97, 0.1982, 0.9103], ["O", 0.186, 0.1634, 0.7935], ["Hf", 0.6983, 0.3207, 0.849], ["Hf", 0.7588, 0.604, 0.7501], ["O", 0.9442, 0.1077, 0.7482], ["O", 0.6258, 0.2213, 0.8852], ["Sr", 0.3167, 0.8514, 0.8662], ["Sr", 0.565, 0.1818, 0.9375], ["O", 0.6247, 0.8976, 0.7278], ["Sr", 0.8394, 0.6882, 0.8808], ["O", 0.178, 0.4219, 0.8466], ["O", 0.331, 0.9933, 0.8269], ["Sr", 0.3143, 0.1195, 0.6913], ["O", 0.3858, 0.3478, 0.9044], ["O", 0.4406, 0.792, 0.6598], ["O", 0.0373, 0.9806, 0.7073], ["O", 0.2466, 0.263, 0.724], ["Sr", 0.0859, 0.984, 0.7557], ["Sr", 0.9674, 0.1828, 0.6433], ["Sr", 0.8285, 0.9415, 0.9339], ["O", 0.829, 0.2124, 0.6113], ["O", 0.3427, 0.6708, 0.6111], ["O", 0.1447, 0.7948, 0.6101], ["Sr", 0.3642, 0.3734, 0.7654], ["Hf", 0.4698, 0.8468, 0.936], ["O", 0.6716, 0.1258, 0.7632], ["Sr", 0.4169, 0.8804, 0.7053], ["O", 0.6845, 0.3844, 0.9643]]}, "structure_after_r2scan": {"lattice_angstrom": [[9.567, 5.524, 0.0], [-9.567, 5.524, 0.0], [0.0, 0.0, 48.86]], "sites_fractional": [["Ga", 0.0013, 0.5018, 0.5619], ["Ga", 0.1644, 0.8346, 0.5738], ["Ga", 0.9982, 0.0015, 0.5664], ["Ga", 0.1623, 0.3306, 0.5759], ["Ga", 0.334, 0.6645, 0.5738], ["Ga", 0.3291, 0.1639, 0.5761], ["Ga", 0.4932, 0.4967, 0.5777], ["Ga", 0.6639, 0.8318, 0.576], ["Ga", 0.4885, 0.992, 0.576], ["Ga", 0.658, 0.3294, 0.5766], ["Ga", 0.8295, 0.6649, 0.5778], ["Ga", 0.8226, 0.1693, 0.5749], ["N", 0.1697, 0.6698, 0.5597], ["N", 0.3281, 0.9998, 0.5607], ["N", 0.1652, 0.1676, 0.5602], ["N", 0.3285, 0.4954, 0.5614], ["N", 0.5001, 0.8327, 0.561], ["N", 0.4949, 0.3334, 0.5623], ["N", 0.6631, 0.6634, 0.5628], ["N", 0.8292, 0.0018, 0.5619], ["N", 0.6541, 0.1624, 0.5613], ["N", 0.8303, 0.4989, 0.5612], ["N", 0.9942, 0.831, 0.561], ["N", 0.9969, 0.3306, 0.5603], ["Ga", 0.1714, 0.6708, 0.5197], ["Ga", 0.3341, 0.0014, 0.5216], ["Ga", 0.1695, 0.1688, 0.5206], ["Ga", 0.3337, 0.4993, 0.5219], ["Ga", 0.5008, 0.8344, 0.5217], ["Ga", 0.499, 0.3338, 0.5225], ["Ga", 0.6652, 0.6656, 0.5227], ["Ga", 0.83, 0.9996, 0.521], ["Ga", 0.6633, 0.1659, 0.522], ["Ga", 0.8278, 0.4995, 0.5208], ["Ga", 0.9989, 0.8308, 0.5208], ["Ga", 0.0001, 0.3291, 0.5202], ["N", 0.0, 0.5, 0.508], ["N", 0.1667, 0.8333, 0.508], ["N", 0.0, 0.0, 0.508], ["N", 0.1667, 0.3333, 0.508], ["N", 0.3333, 0.6667, 0.508], ["N", 0.3333, 0.1667, 0.508], ["N", 0.5, 0.5, 0.508], ["N", 0.6667, 0.8333, 0.508], ["N", 0.5, 0.0, 0.508], ["N", 0.6667, 0.3333, 0.508], ["N", 0.8333, 0.6667, 0.508], ["N", 0.8333, 0.1667, 0.508], ["Ga", 0.0, 0.5, 0.4679], ["Ga", 0.1667, 0.8333, 0.4679], ["Ga", 0.0, 0.0, 0.4679], ["Ga", 0.1667, 0.3333, 0.4679], ["Ga", 0.3333, 0.6667, 0.4679], ["Ga", 0.3333, 0.1667, 0.4679], ["Ga", 0.5, 0.5, 0.4679], ["Ga", 0.6667, 0.8333, 0.4679], ["Ga", 0.5, 0.0, 0.4679], ["Ga", 0.6667, 0.3333, 0.4679], ["Ga", 0.8333, 0.6667, 0.4679], ["Ga", 0.8333, 0.1667, 0.4679], ["N", 0.1667, 0.6667, 0.4548], ["N", 0.3333, 1.0, 0.4548], ["N", 0.1667, 0.1667, 0.4548], ["N", 0.3333, 0.5, 0.4548], ["N", 0.5, 0.8333, 0.4548], ["N", 0.5, 0.3333, 0.4548], ["N", 0.6667, 0.6667, 0.4548], ["N", 0.8333, 1.0, 0.4548], ["N", 0.6667, 0.1667, 0.4548], ["N", 0.8333, 0.5, 0.4548], ["N", 0.0, 0.8333, 0.4548], ["N", 1.0, 0.3333, 0.4548], ["Ga", 0.1667, 0.6667, 0.4148], ["Ga", 0.3333, 1.0, 0.4148], ["Ga", 0.1667, 0.1667, 0.4148], ["Ga", 0.3333, 0.5, 0.4148], ["Ga", 0.5, 0.8333, 0.4148], ["Ga", 0.5, 0.3333, 0.4148], ["Ga", 0.6667, 0.6667, 0.4148], ["Ga", 0.8333, 1.0, 0.4148], ["Ga", 0.6667, 0.1667, 0.4148], ["Ga", 0.8333, 0.5, 0.4148], ["Ga", 0.0, 0.8333, 0.4148], ["Ga", 1.0, 0.3333, 0.4148], ["N", 0.0, 0.5, 0.4017], ["N", 0.1667, 0.8333, 0.4017], ["N", 0.0, 0.0, 0.4017], ["N", 0.1667, 0.3333, 0.4017], ["N", 0.3333, 0.6667, 0.4017], ["N", 0.3333, 0.1667, 0.4017], ["N", 0.5, 0.5, 0.4017], ["N", 0.6667, 0.8333, 0.4017], ["N", 0.5, 0.0, 0.4017], ["N", 0.6667, 0.3333, 0.4017], ["N", 0.8333, 0.6667, 0.4017], ["N", 0.8333, 0.1667, 0.4017], ["Ga", 0.0, 0.5, 0.3616], ["Ga", 0.1667, 0.8333, 0.3616], ["Ga", 0.0, 0.0, 0.3616], ["Ga", 0.1667, 0.3333, 0.3616], ["Ga", 0.3333, 0.6667, 0.3616], ["Ga", 0.3333, 0.1667, 0.3616], ["Ga", 0.5, 0.5, 0.3616], ["Ga", 0.6667, 0.8333, 0.3616], ["Ga", 0.5, 0.0, 0.3616], ["Ga", 0.6667, 0.3333, 0.3616], ["Ga", 0.8333, 0.6667, 0.3616], ["Ga", 0.8333, 0.1667, 0.3616], ["N", 0.1667, 0.6667, 0.3485], ["N", 0.3333, 1.0, 0.3485], ["N", 0.1667, 0.1667, 0.3485], ["N", 0.3333, 0.5, 0.3485], ["N", 0.5, 0.8333, 0.3485], ["N", 0.5, 0.3333, 0.3485], ["N", 0.6667, 0.6667, 0.3485], ["N", 0.8333, 1.0, 0.3485], ["N", 0.6667, 0.1667, 0.3485], ["N", 0.8333, 0.5, 0.3485], ["N", 0.0, 0.8333, 0.3485], ["N", 1.0, 0.3333, 0.3485], ["H", 0.3333, 1.0, 0.3276], ["H", 0.1667, 0.1667, 0.3276], ["H", 0.3333, 0.5, 0.3276], ["H", 0.5, 0.8333, 0.3276], ["H", 0.6667, 0.6667, 0.3276], ["H", 0.6667, 0.1667, 0.3276], ["H", 0.8333, 0.5, 0.3276], ["H", 0.0, 0.8333, 0.3276], ["H", 1.0, 0.3333, 0.3276], ["Ga", 0.9997, 0.4973, 0.0006], ["Ga", 0.163, 0.8307, 0.008], ["Ga", 0.0041, 0.0022, 0.9978], ["Ga", 0.1648, 0.3314, 0.9987], ["Ga", 0.3359, 0.6705, 0.9962], ["Ga", 0.3344, 0.1631, 0.9962], ["Ga", 0.5029, 0.5, 0.0075], ["Ga", 0.6611, 0.8277, 0.9974], ["Ga", 0.4998, 0.9958, 0.0008], ["Ga", 0.6714, 0.3438, 0.9993], ["Ga", 0.8493, 0.6702, 0.9998], ["Ga", 0.8283, 0.1626, 0.0018], ["N", 0.1689, 0.6648, 0.0129], ["N", 0.3331, 0.9988, 0.0133], ["N", 0.1713, 0.1688, 0.012], ["N", 0.334, 0.5021, 0.0117], ["N", 0.4995, 0.8287, 0.0135], ["N", 0.4983, 0.3302, 0.0132], ["N", 0.6751, 0.6667, 0.0121], ["N", 0.8309, 0.994, 0.012], ["N", 0.663, 0.17, 0.013], ["N", 0.8376, 0.5016, 0.0146], ["N", 0.0019, 0.8398, 0.0154], ["N", 0.0001, 0.3304, 0.0139], ["Ga", 0.1672, 0.6644, 0.0534], ["Ga", 0.3353, 0.0023, 0.0535], ["Ga", 0.1673, 0.1667, 0.0518], ["Ga", 0.3308, 0.5002, 0.0529], ["Ga", 0.5001, 0.8323, 0.0527], ["Ga", 0.4996, 0.3303, 0.0534], ["Ga", 0.6703, 0.6696, 0.0531], ["Ga", 0.8332, 0.9986, 0.0521], ["Ga", 0.6664, 0.1676, 0.0528], ["Ga", 0.8336, 0.4999, 0.0534], ["Ga", 0.9985, 0.8348, 0.0544], ["Ga", 0.9999, 0.3325, 0.0532], ["N", 0.0, 0.5, 0.0663], ["N", 0.1667, 0.8333, 0.0663], ["N", 0.0, 0.0, 0.0663], ["N", 0.1667, 0.3333, 0.0663], ["N", 0.3333, 0.6667, 0.0663], ["N", 0.3333, 0.1667, 0.0663], ["N", 0.5, 0.5, 0.0663], ["N", 0.6667, 0.8333, 0.0663], ["N", 0.5, 0.0, 0.0663], ["N", 0.6667, 0.3333, 0.0663], ["N", 0.8333, 0.6667, 0.0663], ["N", 0.8333, 0.1667, 0.0663], ["Ga", 0.0, 0.5, 0.1063], ["Ga", 0.1667, 0.8333, 0.1063], ["Ga", 0.0, 0.0, 0.1063], ["Ga", 0.1667, 0.3333, 0.1063], ["Ga", 0.3333, 0.6667, 0.1063], ["Ga", 0.3333, 0.1667, 0.1063], ["Ga", 0.5, 0.5, 0.1063], ["Ga", 0.6667, 0.8333, 0.1063], ["Ga", 0.5, 0.0, 0.1063], ["Ga", 0.6667, 0.3333, 0.1063], ["Ga", 0.8333, 0.6667, 0.1063], ["Ga", 0.8333, 0.1667, 0.1063], ["N", 0.1667, 0.6667, 0.1194], ["N", 0.3333, 1.0, 0.1194], ["N", 0.1667, 0.1667, 0.1194], ["N", 0.3333, 0.5, 0.1194], ["N", 0.5, 0.8333, 0.1194], ["N", 0.5, 0.3333, 0.1194], ["N", 0.6667, 0.6667, 0.1194], ["N", 0.8333, 1.0, 0.1194], ["N", 0.6667, 0.1667, 0.1194], ["N", 0.8333, 0.5, 0.1194], ["N", 0.0, 0.8333, 0.1194], ["N", 1.0, 0.3333, 0.1194], ["Ga", 0.1667, 0.6667, 0.1595], ["Ga", 0.3333, 1.0, 0.1595], ["Ga", 0.1667, 0.1667, 0.1595], ["Ga", 0.3333, 0.5, 0.1595], ["Ga", 0.5, 0.8333, 0.1595], ["Ga", 0.5, 0.3333, 0.1595], ["Ga", 0.6667, 0.6667, 0.1595], ["Ga", 0.8333, 1.0, 0.1595], ["Ga", 0.6667, 0.1667, 0.1595], ["Ga", 0.8333, 0.5, 0.1595], ["Ga", 0.0, 0.8333, 0.1595], ["Ga", 1.0, 0.3333, 0.1595], ["N", 0.0, 0.5, 0.1726], ["N", 0.1667, 0.8333, 0.1726], ["N", 0.0, 0.0, 0.1726], ["N", 0.1667, 0.3333, 0.1726], ["N", 0.3333, 0.6667, 0.1726], ["N", 0.3333, 0.1667, 0.1726], ["N", 0.5, 0.5, 0.1726], ["N", 0.6667, 0.8333, 0.1726], ["N", 0.5, 0.0, 0.1726], ["N", 0.6667, 0.3333, 0.1726], ["N", 0.8333, 0.6667, 0.1726], ["N", 0.8333, 0.1667, 0.1726], ["Ga", 0.0, 0.5, 0.2126], ["Ga", 0.1667, 0.8333, 0.2126], ["Ga", 0.0, 0.0, 0.2126], ["Ga", 0.1667, 0.3333, 0.2126], ["Ga", 0.3333, 0.6667, 0.2126], ["Ga", 0.3333, 0.1667, 0.2126], ["Ga", 0.5, 0.5, 0.2126], ["Ga", 0.6667, 0.8333, 0.2126], ["Ga", 0.5, 0.0, 0.2126], ["Ga", 0.6667, 0.3333, 0.2126], ["Ga", 0.8333, 0.6667, 0.2126], ["Ga", 0.8333, 0.1667, 0.2126], ["N", 0.1667, 0.6667, 0.2257], ["N", 0.3333, 1.0, 0.2257], ["N", 0.1667, 0.1667, 0.2257], ["N", 0.3333, 0.5, 0.2257], ["N", 0.5, 0.8333, 0.2257], ["N", 0.5, 0.3333, 0.2257], ["N", 0.6667, 0.6667, 0.2257], ["N", 0.8333, 1.0, 0.2257], ["N", 0.6667, 0.1667, 0.2257], ["N", 0.8333, 0.5, 0.2257], ["N", 0.0, 0.8333, 0.2257], ["N", 1.0, 0.3333, 0.2257], ["H", 0.3333, 1.0, 0.2466], ["H", 0.1667, 0.1667, 0.2466], ["H", 0.3333, 0.5, 0.2466], ["H", 0.5, 0.8333, 0.2466], ["H", 0.6667, 0.6667, 0.2466], ["H", 0.6667, 0.1667, 0.2466], ["H", 0.8333, 0.5, 0.2466], ["H", 0.0, 0.8333, 0.2466], ["H", 1.0, 0.3333, 0.2466], ["O", 0.8501, 0.6642, 0.6141], ["O", 0.7527, 0.4994, 0.7876], ["Hf", 0.5103, 0.6923, 0.6349], ["O", 0.6222, 0.9707, 0.8588], ["Sr", 0.1616, 0.8526, 0.9382], ["O", 0.5943, 0.6544, 0.6674], ["O", 0.096, 0.4783, 0.7939], ["Hf", 0.7629, 0.9441, 0.7586], ["O", 0.6693, 0.3531, 0.6131], ["O", 0.2273, 0.134, 0.8504], ["Sr", 0.4059, 0.4102, 0.857], ["O", 0.1117, 0.972, 0.8997], ["O", 0.8306, 0.9354, 0.8774], ["O", 0.1387, 0.1373, 0.6625], ["Sr", 0.0545, 0.4945, 0.745], ["O", 0.7934, 0.3869, 0.7425], ["O", 0.8041, 0.77, 0.7591], ["Sr", 0.561, 0.9671, 0.8099], ["O", 0.8132, 0.1581, 0.9647], ["Hf", 0.6845, 0.2715, 0.7749], ["Hf", 0.1009, 0.4676, 0.6769], ["O", 0.5107, 0.2624, 0.8419], ["O", 0.6433, 0.6386, 0.8538], ["Sr", 0.5137, 0.526, 0.9334], ["Sr", 0.7767, 0.1966, 0.7079], ["O", 0.6707, 0.9912, 0.92], ["Hf", 0.773, 0.1024, 0.8873], ["O", 0.623, 0.7829, 0.961], ["O", 0.9076, 0.6898, 0.6796], ["Sr", 0.4252, 0.4698, 0.6986], ["O", 0.9407, 0.6961, 0.9671], ["O", 0.8481, 0.3554, 0.9197], ["O", 0.3937, 0.4989, 0.8014], ["O", 0.8442, 0.4841, 0.8529], ["Sr", 0.7773, 0.8085, 0.6992], ["O", 0.9899, 0.4777, 0.9637], ["O", 0.1471, 0.3323, 0.9613], ["Hf", 0.058, 0.1399, 0.7057], ["O", 0.5896, 0.4983, 0.7353], ["O", 0.9871, 0.6795, 0.74], ["Sr", 0.0238, 0.8654, 0.6423], ["O", 0.2206, 0.8718, 0.6676], ["O", 0.1388, 0.2991, 0.6122], ["O", 0.5023, 0.7099, 0.9027], ["Sr", 0.1886, 0.1841, 0.9318], ["O", 0.2544, 0.9073, 0.7262], ["Hf", 0.864, 0.5378, 0.939], ["O", 0.5543, 0.0987, 0.6884], ["O", 0.1586, 0.6281, 0.8439], ["Sr", 0.9239, 0.4644, 0.6214], ["O", 0.4468, 0.3272, 0.6643], ["Sr", 0.9698, 0.2313, 0.8132], ["Sr", 0.9899, 0.6307, 0.8156], ["Hf", 0.0897, 0.7722, 0.7024], ["O", 0.0221, 0.9928, 0.9614], ["O", 0.8704, 0.2441, 0.857], ["O", 0.3544, 0.1555, 0.9598], ["Sr", 0.0354, 0.4605, 0.8797], ["O", 0.2427, 0.4216, 0.6648], ["O", 0.0488, 0.329, 0.7109], ["Hf", 0.0404, 0.9928, 0.8651], ["O", 0.7474, 0.6158, 0.9226], ["O", 0.0149, 0.6434, 0.9111], ["O", 0.7305, 0.909, 0.7988], ["Sr", 0.6447, 0.6582, 0.8035], ["O", 0.7421, 0.2376, 0.8116], ["O", 0.6708, 0.8334, 0.6136], ["O", 0.1273, 0.6016, 0.6466], ["O", 0.4913, 0.9724, 0.9643], ["Hf", 0.2562, 0.5443, 0.8207], ["O", 0.4467, 0.9608, 0.6122], ["Hf", 0.6028, 0.7815, 0.8675], ["O", 0.3732, 0.9043, 0.9126], ["Sr", 0.6807, 0.5131, 0.6485], ["O", 0.8672, 0.051, 0.6866], ["O", 0.0021, 0.832, 0.8449], ["O", 0.442, 0.7134, 0.8399], ["Sr", 0.3905, 0.1317, 0.8865], ["O", 0.4862, 0.2008, 0.7832], ["Hf", 0.9629, 0.3008, 0.9439], ["O", 0.9045, 0.34, 0.6636], ["Hf", 0.2893, 0.2931, 0.639], ["O", 0.1617, 0.627, 0.7041], ["Hf", 0.2859, 0.7934, 0.6359], ["O", 0.3317, 0.6788, 0.9591], ["O", 0.4712, 0.5008, 0.6156], ["Hf", 0.3421, 0.1241, 0.8162], ["O", 0.3059, 0.1627, 0.6125], ["Sr", 0.6016, 0.146, 0.6403], ["O", 0.9723, 0.1956, 0.91], ["O", 0.2045, 0.1248, 0.7913], ["Hf", 0.7077, 0.2906, 0.8492], ["Hf", 0.7799, 0.5749, 0.7496], ["O", 0.9528, 0.0714, 0.744], ["O", 0.6374, 0.189, 0.8853], ["Sr", 0.3257, 0.8259, 0.8648], ["Sr", 0.5999, 0.1798, 0.9381], ["O", 0.6207, 0.8498, 0.731], ["Sr", 0.8465, 0.6622, 0.8786], ["O", 0.1768, 0.3854, 0.8445], ["O", 0.3368, 0.9504, 0.8231], ["Sr", 0.3399, 0.1074, 0.6924], ["O", 0.3968, 0.3321, 0.9032], ["O", 0.4414, 0.7931, 0.6587], ["O", 0.0456, 0.944, 0.7063], ["O", 0.2578, 0.2392, 0.7215], ["Sr", 0.0907, 0.9453, 0.7555], ["Sr", 0.9325, 0.146, 0.6418], ["Sr", 0.8264, 0.8893, 0.9324], ["O", 0.8123, 0.1994, 0.6104], ["O", 0.3415, 0.6689, 0.6107], ["O", 0.1495, 0.809, 0.6099], ["Sr", 0.3717, 0.3326, 0.7642], ["Hf", 0.4804, 0.8354, 0.9357], ["O", 0.7024, 0.1059, 0.7631], ["Sr", 0.4354, 0.8647, 0.7057], ["O", 0.6832, 0.3968, 0.9634]]}, "definitions": "The barrier for holes is the channel's valence edge less the insulator's, and that for electrons is the insulator's conduction edge less the channel's. By our own rule, the glass's valence edge passes over one filled level for every 20 anions, which in oxides usually puts it 0.2 to 0.7 eV under the highest, and with nitrogen can put it further. Its conduction edge passes over up to as many empty levels that are spread over fewer than ten atoms.", "run_times": ["r²SCAN and HSE06 on the channel's crystal (4 atoms): 11 s on 16 vCPUs (Intel Xeon).", "melt, quench and vibrations of the glass with PET-MAD, 6 runs (101 atoms): 1,459 to 1,551 s each on 4 vCPUs (AMD EPYC).", "r²SCAN relaxation of the glass in the DFT code, 6 runs (101 atoms): 190 to 636 s each on 16 vCPUs (AMD EPYC, Intel Xeon).", "levels of the glass in the DFT code, once with HSE06 and twice with dielectric-dependent PBE0, 6 runs (101 atoms): 449 to 887 s each on 16 vCPUs (AMD EPYC, Intel Xeon).", "melt and quench of the insulator on the channel with PET-MAD, 10 runs (285 atoms): 770 to 1,426 s each on 16 vCPUs (AMD EPYC, Intel Xeon).", "r²SCAN relaxation of the stack in the DFT code, 10 runs (375 atoms): 594 to 1,557 s each on 16 vCPUs (AMD EPYC, Intel Xeon)."]}